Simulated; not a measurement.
{"material": "A free film of β (C2/m) Ga2O3 with (-201) faces, 6 layers of cations thick, in a 2×1 cell, at its crystal's own lattice, with 2 × (H2O taken up) on each face of the cell", "series": ["A free film of β (C2/m) Ga2O3 with (-201) faces, 6 layers of cations thick, in a 2×1 cell, at its crystal's own lattice, with n × (H2O taken up) on each face of the cell. What changes is the number n.", "A free film of β (C2/m) Ga2O3 with (-201) faces, 6 layers of cations thick, in a 2×1 cell, at its crystal's own lattice, with both faces ended alike. What changes is the ending."], "method": "Plane-wave PAW DFT in VASP 6.6.1, with static nuclei and a 600 eV cutoff, on a neutral periodic film of Ga24O40H8 with 14 Å of vacuum and a dipole correction. It was cut from the crystal's r²SCAN+rVV10 structure (indexed on a cell of 12.246, 3.042 and 5.813 Å at 90.0°, 103.8° and 90.0°), with a face of 6.084 × 7.527 Å at 78.3°. Energies are on a 2×2 k-mesh that is shifted off Γ. Levels are on a 3×2 one with Γ, which can miss a band's edge, and so are HSE06's energies, as differences from r²SCAN+rVV10's. One-shot HSE06 is HSE06's energy and levels on r²SCAN+rVV10's orbitals, without self-consistency. There is no vibrational energy, substrate or electrode. The learned potential PET-MAD, with an electrostatic term of ours, relaxed 586 arrangements of a face on 1 cut of the crystal, with the inside held, and then 36 whole films. It also relaxed 2 starts made from the forms that like films take at another thickness or strain, in a smaller cell or in a like compound. With steps from PET-MAD, r²SCAN+rVV10 relaxed 3 structures, and this is the lowest that keeps the phase. The others ended +0.11 and +0.14 eV from it. No larger cell was searched, and no other phase unless this film or a like one fell into it. Its cations were cut only as they can be in the face's smallest cell. Every atom was free, with no symmetry. The other functionals' values are single points on that structure and on its crystal's. By our own marks, a film keeps its phase if at most a twentieth of its middle layers' bonds break, as few are new, and as vectors they lie within 0.35 Å of the crystal's on average. A bond that moves by over 1.2 Å counts as broken.", "known_errors": ["r²SCAN+rVV10's adsorption energies of water, with no vibrations, against 10 heats measured on oxides' powders: 39% off on average (our mark is 25%), and 10 are too large in size; the changes between them are 59% off (mark 50%), and 26 of 33 go the right way. This missed our marks.", "r²SCAN+rVV10's adsorption energies of water and ammonia, with no vibrations, against 6 from thermal desorption off single faces of TiO2 and MgO: 24% off on average (our mark is 25%), and 5 are too large in size; the changes between them are 40% off (mark 50%), and 6 of 6 go the right way. This met our marks.", "r²SCAN+rVV10's surface energies with water, against 7 measured on powders: 62% off on average (our mark is 25%), and 0 are too large in size; the changes between them are 92% off (mark 50%), and 13 of 17 go the right way. This missed our marks.", "The crystals' ionisation energies in HSE06, one-shot or self-consistent, against 9 from photoemission on oxides and GaN: 7% off on average (our mark is 10%), and 3 are too large in size; the changes between them are 71% off (mark 50%), and 24 of 27 go the right way. This missed our marks.", "A search with twice the effort, from another seed, found a lower form, by over 0.02 J/m², in 3 of 34 films with an ending or moved ions that keep their phase. The largest gain was 0.09 J/m², or 8% of their mean surface energy.", "The records give the forms so found, but a film with no such start may have missed as much.", "With hydrogen on the faces, the levels depend on which of several nearly tied arrangements is lowest. In 33 of our first 94 watered films with several forms, those within 0.1 eV of each other differed by over 0.5 eV in the vacuum's step, and by up to 1.9 eV, or 30% of an ionisation energy.", "In PBEsol, Quantum ESPRESSO's energies for each area differ from VASP's by 1.1% on average, in 82 of our bare films.", "On average over the 11 of our bare Ga2O3 films that had both, one-shot HSE06 differs from self-consistent HSE06 by 0.3% in the energy for each area, +0.09 eV (+1.2%) in the ionisation energy and +0.02 eV (+0.5%) in the gap."], "thickness_at_the_crystal's_density_nm": 1.41, "r²SCAN+rVV10_phase": "Of the 56 bonds that its middle has as cut, it has broken 0, and it has made 0 new. As vectors they lie 0.02 Å from the crystal's. The coordination there is 4.9. So it keeps its phase.", "energies": {"about": "The film's energy over that of its crystal and the gases, for the area of its two faces, so it's their mean. The cell takes up 4 H2O, as free molecules at 0 K.", "surface_energy_J_per_m2": {"r²SCAN+rVV10": 0.128, "r²SCAN": -0.011, "PBEsol": -0.038, "LDA": -0.086, "one-shot HSE06": -0.051}, "the_compound's_usual_phase": "β (C2/m)", "the_film's_energy_over_that_phase's_crystal_and_the_gases_meV_per_cation": {"r²SCAN+rVV10": 29.8, "r²SCAN": -2.7, "PBEsol": -8.9, "LDA": -20.1, "one-shot HSE06": -11.9}, "coverage": "4.46 × (H2O taken up) per nm²", "energy_of_the_change_from_the_bare_film_eV": {"for": "each (H2O taken up)", "r²SCAN+rVV10": -1.628, "r²SCAN": -1.527, "PBEsol": -1.333, "LDA": -1.625, "one-shot HSE06": -1.396, "methods_agree_on_the_sign": "yes"}}, "r²SCAN+rVV10_stress": {"about": "The film's stress beyond its crystal's, as the mean of its two faces. It's positive where a face would shrink, and x is along the cell's first axis.", "surface_stress_N_per_m": {"xx": 0.16, "yy": 0.43, "xy": -0.01}}, "levels_eV": {"the_top's_vacuum_over_the_bottom's": {"r²SCAN+rVV10": 0.01, "r²SCAN": 0.01, "PBEsol": 0.01, "LDA": 0.01}, "about_the_edges": "Against the vacuum beside each face. The film's own edges are its last filled and first empty levels, wherever in the film they lie. The crystal's edges are those of the bulk, placed by the mean potential at the middle layers' cations, so they leave out surface states and confinement.", "the_film's_own_edges": {"r²SCAN+rVV10": {"top": {"ionisation_energy": 7.43, "electron_affinity": 4.72}, "bottom": {"ionisation_energy": 7.42, "electron_affinity": 4.71}, "gap": 2.71}, "one-shot HSE06": {"top": {"ionisation_energy": 8.38, "electron_affinity": 4.4}, "bottom": {"ionisation_energy": 8.37, "electron_affinity": 4.39}, "gap": 3.97}}, "the_crystal's_edges": {"r²SCAN+rVV10": {"top": {"ionisation_energy": 8.01, "electron_affinity": 5.07}, "bottom": {"ionisation_energy": 8.0, "electron_affinity": 5.06}, "gap": 2.94}, "one-shot HSE06": {"top": {"ionisation_energy": 8.85, "electron_affinity": 4.73}, "bottom": {"ionisation_energy": 8.84, "electron_affinity": 4.72}, "gap": 4.12}}, "change_in_the_crystal's_ionisation_energy_from_the_bare_film_as_the_faces'_mean": {"r²SCAN+rVV10": -0.32, "one-shot HSE06": -0.32, "methods_agree_on_the_sign": "yes"}}, "r²SCAN+rVV10_structure": {"about": "Coordinations are Hoppe's effective ones, with their weighted bond lengths. An anion's charge is Bader's, with its hydrogens'. A face's anions are those down to 1.2 Å under its outer layer of cations.", "space_group_within_0.05_A": "P-1", "its_cut_leaves_two_like_faces": true, "the_crystal": {"coordination": 4.9, "bond_A": 1.931, "bader_charge_e": 1.96, "anions": ["8 O on 3 cations at 1.89 Å, -1.30 e", "4 O on 4 cations at 2.01 Å, -1.31 e"]}, "layers_of_cations_from_the_top": {"coordination": [4.8, 4.9, 4.9, 4.9, 4.9, 4.8], "bond_A": [1.926, 1.922, 1.932, 1.932, 1.922, 1.926], "bader_charge_e": [1.95, 1.96, 1.95, 1.95, 1.96, 1.95]}, "each_face's_anions_and_any_foreign_ones_inside": {"top": ["4 O on 3 cations at 1.89 Å, -1.31 e", "2 OH on 1 cation at 1.80 Å, -0.64 e", "2 OH on 3 cations at 2.07 Å, -0.66 e"], "bottom": ["4 O on 3 cations at 1.89 Å, -1.31 e", "2 OH on 1 cation at 1.80 Å, -0.64 e", "2 OH on 3 cations at 2.07 Å, -0.66 e"]}, "cell_A": [[6.084, 0.0, 0.0], [1.521, 7.371, 0.0], [0.0, 0.0, 31.6]], "fractional_positions": {"H": "0.9256 0.7682 0.7781; 0.4257 0.7682 0.7781; 0.9293 0.2860 0.7102; 0.4293 0.2860 0.7102; 0.9705 0.1179 0.2899; 0.4705 0.1179 0.2899; 0.4751 0.6356 0.2219; 0.9750 0.6356 0.2219", "O": "0.7850 0.7575 0.7650; 0.2850 0.7576 0.7650; 0.0986 0.6086 0.6906; 0.5986 0.6086 0.6906; 0.7626 0.9545 0.6799; 0.2626 0.9545 0.6799; 0.9285 0.2887 0.6797; 0.4285 0.2887 0.6797; 0.2044 0.1850 0.6170; 0.7044 0.1850 0.6170; 0.8732 0.5096 0.6157; 0.3732 0.5096 0.6157; 0.0383 0.8499 0.6086; 0.5383 0.8499 0.6086; 0.9787 0.0870 0.5391; 0.4787 0.0870 0.5391; 0.1429 0.4297 0.5332; 0.6429 0.4297 0.5332; 0.8116 0.7552 0.5318; 0.3116 0.7552 0.5318; 0.0880 0.6482 0.4683; 0.5880 0.6482 0.4683; 0.7567 0.9736 0.4668; 0.2567 0.9736 0.4668; 0.9209 0.3163 0.4609; 0.4209 0.3163 0.4609; 0.3611 0.5540 0.3915; 0.8611 0.5540 0.3915; 0.5261 0.8943 0.3844; 0.0261 0.8943 0.3844; 0.1951 0.2188 0.3831; 0.6951 0.2188 0.3831; 0.4709 0.1152 0.3204; 0.9709 0.1152 0.3204; 0.6368 0.4494 0.3202; 0.1368 0.4494 0.3202; 0.3011 0.7953 0.3094; 0.8011 0.7953 0.3094; 0.6156 0.6461 0.2351; 0.1156 0.6462 0.2351", "Ga": "0.3176 0.7332 0.7087; 0.8176 0.7332 0.7087; 0.9898 0.0449 0.6493; 0.4898 0.0449 0.6493; 0.1444 0.4246 0.6477; 0.6444 0.4246 0.6477; 0.8172 0.7344 0.5905; 0.3172 0.7344 0.5905; 0.1997 0.2034 0.5579; 0.6997 0.2034 0.5579; 0.8709 0.5172 0.5005; 0.3709 0.5172 0.5005; 0.0286 0.8861 0.4995; 0.5286 0.8861 0.4995; 0.7000 0.1999 0.4421; 0.2000 0.1999 0.4421; 0.0822 0.6694 0.4095; 0.5822 0.6694 0.4095; 0.7548 0.9793 0.3523; 0.2548 0.9793 0.3523; 0.4095 0.3590 0.3507; 0.9095 0.3590 0.3507; 0.5821 0.6706 0.2914; 0.0821 0.6707 0.2914"}}, "run_times": ["a crystal's r²SCAN+rVV10 relaxation in VASP, with steps from PET-MAD (10 atoms): 616 s on 16 vCPUs (AMD EPYC).", "a search of the faces with the learned potential PET-MAD, 5 runs (30 to 72 atoms): 102 to 353 s each on 16 vCPUs (AMD EPYC, Intel Xeon).", "a film's r²SCAN+rVV10 relaxation in VASP, with steps from PET-MAD (30 atoms): 1,160 s on 16 vCPUs (Intel Xeon).", "a film's r²SCAN+rVV10 relaxation in VASP, with steps from PET-MAD, 3 runs (72 atoms): 998 to 2,002 s each on 32 vCPUs (AMD EPYC, Intel Xeon).", "relaxations with the learned potential PET-MAD, 2 runs (72 atoms): 29 s each on 8 vCPUs (Intel Xeon).", "a film's single points in VASP, in r²SCAN+rVV10, r²SCAN, PBEsol and the LDA, with Bader's charges by critic2 (72 atoms): 1,993 s on 32 vCPUs (Intel Xeon).", "a film's one-shot HSE06 single point in VASP, after one in r²SCAN+rVV10 (72 atoms): 1,401 s on 32 vCPUs (Intel Xeon).", "a crystal's single points in VASP, in r²SCAN+rVV10, r²SCAN, PBEsol and the LDA, with Bader's charges by critic2, 2 runs (10 to 20 atoms): 281 to 570 s each on 16 vCPUs (AMD EPYC, Intel Xeon).", "a crystal's one-shot HSE06 single point in VASP, after one in r²SCAN+rVV10, 3 runs (10 to 20 atoms): 211 to 609 s each on 16 vCPUs (AMD EPYC, Intel Xeon).", "a film's single points in VASP, in r²SCAN+rVV10, r²SCAN, PBEsol and the LDA, with Bader's charges by critic2 (30 atoms): 724 s on 16 vCPUs (AMD EPYC).", "a film's one-shot HSE06 single point in VASP, after one in r²SCAN+rVV10 (30 atoms): 759 s on 16 vCPUs (AMD EPYC).", "a crystal's single points in VASP, in r²SCAN+rVV10, r²SCAN, PBEsol and the LDA, with Bader's charges by critic2 (10 atoms): 376 s on 8 vCPUs (Intel Xeon).", "a molecule's r²SCAN+rVV10 relaxation in VASP, and its single points in the other functionals (3 atoms): 457 s on 16 vCPUs (AMD EPYC)."]}